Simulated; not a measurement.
{"reaction": "[CoF₃(H₂O)₃]⁻ + F⁻ ⇌ [CoF₄(H₂O)₂]²⁻ + H₂O", "what": "Binding of F⁻, to give Co(II) with 4 × fluoride, at a net charge of −2", "ligand": {"name": "fluoride", "as_a_neutral_molecule": "HF", "SMILES_without_its_movable_protons,_and_with_its_donors_numbered": "[F-:1]"}, "about": "An equilibrium in water at 25 °C and infinite dilution, of the sort that decides what wet etches, cleans and polishes dissolve and keep in solution. A complex here has one central atom, and is given in its lowest form found, with whatever number of bound waters that has. Ions and ligands are crossed to fill series, so many of these species would really precipitate, polymerise or react further, or form too slowly to be seen, and none of that is considered.", "series": ["Binding of F⁻, to give M(II) with 4 × fluoride, at a net charge of −2", "Binding of L, with a charge of −1, to give Co(II) with 4 × L, at a net charge of −2", "Binding of F⁻, to give Co(II) with n × fluoride, at a net charge of +2 − n"], "method": {"solvent": "There are two models of the water, both inside a continuum. The fuller one gives each solute 12 explicit outer waters, beyond any that are bound to its centre. The other has no outer waters. The continuum has no hydrogen bonds, and hydrates small or highly charged ions too weakly, so without outer waters a reaction that neutralises charge is often too favourable by many powers of ten.", "structures": "The learned potential OrbMol-v2, with a cheap continuum and corrections from DFT, searched the number of bound waters, the donors, the protons' places, the shape and the conformation. The lowest forms were then relaxed in B3LYP-D4 by PySCF, in C-PCM water with SMD's radii, with def2-SVP on H to F, def2-TZVP on heavier atoms (less the main groups' f functions), and diffuse functions on N, chalcogens and halogens. They were ranked by their free energy in ωB97M-V, the main method, less 8 kJ/mol for each bound water, which is our estimate of its gain from outer waters. The lowest was given outer waters, as were any close second and any likely form with one or two more bound waters, which may last only among outer ones. The lowest of those was then taken, by that method and the potential's vibrations, or by DFT's own where those were in doubt. It's used in every method. The model with no outer waters uses the form from which that cluster was begun, which needn't be its own lowest. Except under its clusters, a species is described below as it is with no outer waters.", "outer_waters": "The learned potential searched about 250 arrangements of the outer waters on that form, and B3LYP-D4 relaxed the whole of the likeliest cluster in which the solute keeps its protons and ligands. Its vibrations are from one-sided differences of DFT's forces, less the potential's estimate of their anharmonic error. A solute X has the chemical potential of X(H₂O)₁₂, less that of (H₂O)₁₂ at a twelfth of the liquid's concentration. One minimum so stands for the liquid's many arrangements. Bound waters may come off as it relaxes, which leaves more than 12 outer ones, and those further ones are subtracted at water's own chemical potential. The solute's conformation isn't searched again among the waters, so it may keep an inner hydrogen bond that they would really open. A free ligand, or an ion with only water's ligands, usually has the mean of two or three independent searches. Any CCSD(T) value with outer waters is ωB97M-V's, plus what CCSD(T) changes in the reaction without them, in which each proton is for this counted as H₃O⁺ less H₂O. There is none if a species has another form among the waters.", "free_energies": "All methods share the terms for nuclear motion: a rigid rotor with B3LYP-D4's unscaled harmonic vibrations, from differences of its forces, with Grimme's free-rotor entropy for modes under about 100 cm⁻¹. Small imaginary wavenumbers, which waters' nearly free turns often give, count as real. The terms include the spin's multiplicity and the symmetry number, which for a complex and its clusters is that of its donors on the nearest ideal polyhedron, halved if it's chiral and its ligand isn't. A linear complex has the whole molecule's, if that is larger. Other forms, conformers and orbital degeneracy aren't counted. Solutes are at 1 mol/L, and water is the pure liquid.", "stand_ins": "So it searched again, with a closed-shell element standing in for the centre, for the forms and outer waters of [CoF₃(H₂O)₂]⁻, and for the forms and outer waters of [CoF₄]²⁻. DFT relaxed both results with the real element, and the second was taken if it was clearly lower or a new form.", "energies": "Final energies are single points by PySCF, in the def2-TZVPD basis with density fitting, in SMD's continuum of water at 25 °C, with SMD18's radii for Br and I and at least 2 Å for each metal. Elements past Kr have def2's scalar-relativistic core potentials, and there is no other relativity, no spin–orbit coupling and no counterpoise correction. The second continuum is C-PCM, with 1.2 times the van der Waals radii (1.32 Å for H, and at least 2.4 Å for metals) and no surface tensions. The values in a vacuum are on the same structures. There most ions with two or more negative charges don't bind their last electrons, which only the basis holds in. ωB97M-V was repeated in def2-QZVPPD, as a check of the basis. Psi4 repeated ωB97M-V as a second code, with PCMSolver's IEF-PCM on the same spheres, in the median of five tilings. It began from PySCF's orbitals in a small basis, and took from PySCF SMD's surface tensions and any core potentials' integrals. Open shells are unrestricted. Several fillings of the centre's open shell were tried where its levels lie close.", "water": "With outer waters, a water molecule's chemical potential is the step from (H₂O)₁₂ to (H₂O)₁₃, by the means of about 16 searches of each. Without them, it's that of one molecule in the continuum, at 55.34 mol/L.", "properties": "Charges, spins and Wiberg's bond orders are of ωB97M-V's orbitals in SMD, in intrinsic atomic orbitals that are built on the free atoms' Hartree–Fock orbitals. The frontier levels are that calculation's too, where the lowest empty one is often a diffuse state, and the dipole is about the centre of mass.", "tests": "Of 464 species that were searched again with twice the starts, 13 came out over 14 kJ/mol lower with outer waters, which is 2.5 powers of ten in a constant, and 13 as much higher. The largest fall was 25 kJ/mol. Of 925 searches of outer waters on ions that had several, 1 ended over 25 kJ/mol above their middle one, or the lower of two. Such a stray is left out, but wouldn't be noticed in a complex with a ligand, which nearly always has only one. In 189 reactions with no outer waters, ωB97M-V/def2-QZVPPD was 2.9 kJ/mol from the main method on average (4.2% of their free energies' mean size). In 189 reactions with no outer waters, ωB97M-V by Psi4 was 0.9 kJ/mol from the main method on average (1.3% of their free energies' mean size).", "runs": "The runs below include those on rival forms, whose warnings needn't apply to the forms that are used."}, "results": [{"model": "with 12 outer waters", "equation": "[CoF₃(H₂O)₃]⁻ + F⁻ ⇌ [CoF₄(H₂O)₂]²⁻ + H₂O", "known_error": "Against 553 binding constants that were measured, or follow from measured constants, ωB97M-V's values with 12 outer waters were 2.5 powers of ten off on average (50% of their mean size), with a mean error of +1.8. The other methods' average misses were: PBE0-D3(BJ) 3.3, r²SCAN-D4 2.9, CCSD(T) 2.5 (on 131). Between like-charged cases that differ only in the ion or the ligand, the 2741 changes were off by 67% of their measured mean size, and 92% of the 1754 of a power of ten or more had the right sign. Within one oxidation state, the 2708 changes were off by 67% of their measured mean size, and 92% of the 1736 of a power of ten or more had the right sign. The check of ωB97M-V, whose marks were 2 powers of ten, 50% and 85%, was missed. For the 270 with a ligand that we class, like this one, as binding by one donor, the mean error was +0.3, with a standard deviation of 1.9. For the 12 with this case's charges, the mean error was −0.8, with a standard deviation of 2.0. For the 52 with this ion, the mean error was +2.8, with a standard deviation of 2.4. For the 44 with this ligand, the mean error was +0.1, with a standard deviation of 1.5.", "scatter": "Independent searches of one solute's outer waters scatter by about 6 kJ/mol, which here is a standard deviation of about 1.5 in the value.", "log₁₀ K of binding": {"ωB97M-V": -6.7, "PBE0-D3(BJ)": -7.2, "r²SCAN-D4": -7.4}, "agreement": "The 3 methods agree in sign, and span 0.7, or 10% of ωB97M-V's value. They share the structures and the model of the water, whose errors aren't in that spread."}, {"model": "with no outer waters", "equation": "[CoF₃(H₂O)₂]⁻ + F⁻ ⇌ [CoF₄]²⁻ + 2 H₂O", "known_error": "Against 553 binding constants that were measured, or follow from measured constants, ωB97M-V's values with no outer waters were 9.3 powers of ten off on average (185% of their mean size), with a mean error of +9.3. The other methods' average misses were: PBE0-D3(BJ) 10.0, r²SCAN-D4 10.1, LC-ωPBE-D3(BJ) 10.4, CCSD(T) 9.1 (on 188). Between like-charged cases that differ only in the ion or the ligand, the 2741 changes were off by 121% of their measured mean size, and 93% of the 1754 of a power of ten or more had the right sign. Within one oxidation state, the 2708 changes were off by 120% of their measured mean size, and 93% of the 1736 of a power of ten or more had the right sign. The check of ωB97M-V, whose marks were 2 powers of ten, 50% and 85%, was missed. For the 270 with a ligand that we class, like this one, as binding by one donor, the mean error was +6.9, with a standard deviation of 5.1. For the 12 with this case's charges, the mean error was +3.5, with a standard deviation of 5.4. For the 52 with this ion, the mean error was +7.8, with a standard deviation of 5.1. For the 44 with this ligand, the mean error was +14.4, with a standard deviation of 3.7.", "log₁₀ K of binding": {"ωB97M-V": 10.6, "PBE0-D3(BJ)": 11.3, "r²SCAN-D4": 10.5, "LC-ωPBE-D3(BJ)": 11.0}, "agreement": "The 4 methods agree in sign, and span 0.8, or 8% of ωB97M-V's value. They share the structures and the model of the water, whose errors aren't in that spread.", "in_another_continuum": {"ωB97M-V in C-PCM": 10.2}, "repeats": {"ωB97M-V": 10.58, "ωB97M-V/def2-QZVPPD": 11.07, "ωB97M-V by Psi4": 10.62}}], "free_energy's_parts_kJ_per_mol": {"ωB97M-V energy in a vacuum": 216.8, "ωB97M-V SMD solvation": -249.9, "B3LYP-D4 nuclear motion, with spin and symmetry": -27.3, "total with no outer waters": -60.4, "ωB97M-V change to the model with outer waters": 98.4, "total with 12 outer waters": 38.0}, "species": [{"species": "[CoF₃(H₂O)₂]⁻", "spin": "quartet", "spins_tried": ["quartet"], "ωB97M-V_⟨S²⟩": 3.754, "coordination_number": 5, "shape": "trigonal bipyramidal", "opposite_each_other": ["H₂O and H₂O"], "bonds_to_the_centre": [{"donor": "F", "B3LYP-D4_lengths_Å": [1.938, 1.943, 1.945], "ωB97M-V_bond_orders": [0.25, 0.24, 0.24]}, {"donor": "H₂O", "B3LYP-D4_lengths_Å": [2.172, 2.313], "ωB97M-V_bond_orders": [0.14, 0.1]}], "ωB97M-V_charges_e": {"Co": 1.44, "F, on average": -0.85, "H₂O, on average": 0.06}, "ωB97M-V_spin_on_the_centre": 2.78, "most_positive_proton": {"on": "O", "ωB97M-V_charge_e": 0.429, "B3LYP-D4_bond_length_Å": 0.971}, "ωB97M-V_levels_eV": {"highest filled": -9.064, "lowest empty": 0.815}, "ωB97M-V_dipole_D": 5.07, "ωB97M-V_SMD_solvation_energy_kJ_per_mol": -332.1, "B3LYP-D4_zero_point_energy_kJ_per_mol": 136.6, "symmetry_number": 6, "searched": {"relaxations by the learned potential": 880, "constitutions ranked by DFT": 31, "forms that DFT began to relax": 33}, "other_forms": [{"form": "[CoF₃(H₂O)]⁻", "spin": "quartet", "shape": "tetrahedral", "donors": {"F": 3, "H₂O": 1}, "free_energy_above_it_with_no_outer_waters_kJ_per_mol": {"ωB97M-V": -8.8, "PBE0-D3(BJ)": -13.7, "r²SCAN-D4": -5.1, "LC-ωPBE-D3(BJ)": -14.8}}, {"form": "[CoF₃(H₂O)₃]⁻", "spin": "quartet", "shape": "octahedral", "donors": {"F": 3, "H₂O": 3}, "free_energy_above_it_with_no_outer_waters_kJ_per_mol": {"ωB97M-V": 16.2, "PBE0-D3(BJ)": 21.0, "r²SCAN-D4": 15.6, "LC-ωPBE-D3(BJ)": 25.3}}], "forms_compared_with_outer_waters": {"about": "Each is from its own search, and as DFT left it. Their free energies are by ωB97M-V and the learned potential's vibrations, and are unsure by about 10 kJ/mol. ", "forms": [{"form": "[CoF₃(H₂O)₃]⁻", "spin": "quartet", "shape": "octahedral", "donors": {"F": 3, "H₂O": 3}, "free_energy_kJ_per_mol": 0}, {"form": "[CoF₃(H₂O)₂]⁻", "spin": "quartet", "shape": "trigonal bipyramidal", "donors": {"F": 3, "H₂O": 2}, "free_energy_kJ_per_mol": 35}, {"form": "[CoF₃(H₂O)]⁻", "spin": "quartet", "shape": "tetrahedral", "donors": {"F": 3, "H₂O": 1}, "free_energy_kJ_per_mol": 36}]}, "its_clusters_with_outer_waters": [{"its_form_in_this_cluster": {"form": "[CoF₃(H₂O)₃]⁻", "spin": "quartet", "shape": "octahedral", "donors": {"F": 3, "H₂O": 3}}, "hydrogen_bonds_given_to_the_outer_waters": 6, "hydrogen_bonds_taken_from_them": 9, "ωB97M-V_charge_on_them_e": -0.26, "B3LYP-D4_bonds_to_the_centre_Å": {"F": [2.069, 2.079, 2.079], "H₂O": [2.145, 2.155, 2.176]}, "ωB97M-V_chemical_potential_less_that_with_no_outer_waters_kJ_per_mol": -93.2}]}, {"species": "F⁻", "spin": "singlet", "ωB97M-V_most_negative_donor's_charge_e": -1.0, "ωB97M-V_levels_eV": {"highest filled": -10.196, "lowest empty": 3.901}, "ωB97M-V_dipole_D": 0.0, "ωB97M-V_SMD_solvation_energy_kJ_per_mol": -358.7, "B3LYP-D4_zero_point_energy_kJ_per_mol": 0.0, "symmetry_number": 1, "its_clusters_with_outer_waters": [{"hydrogen_bonds_given_to_the_outer_waters": 0, "hydrogen_bonds_taken_from_them": 5, "ωB97M-V_charge_on_them_e": -0.36, "ωB97M-V_chemical_potential_less_that_with_no_outer_waters_kJ_per_mol": -73.5}, {"hydrogen_bonds_given_to_the_outer_waters": 0, "hydrogen_bonds_taken_from_them": 4, "ωB97M-V_charge_on_them_e": -0.35, "ωB97M-V_chemical_potential_less_that_with_no_outer_waters_kJ_per_mol": -68.4}, {"hydrogen_bonds_given_to_the_outer_waters": 0, "hydrogen_bonds_taken_from_them": 4, "ωB97M-V_charge_on_them_e": -0.33, "ωB97M-V_chemical_potential_less_that_with_no_outer_waters_kJ_per_mol": -70.5}]}, {"species": "[CoF₄]²⁻", "spin": "quartet", "spins_tried": ["quartet"], "ωB97M-V_⟨S²⟩": 3.754, "coordination_number": 4, "shape": "tetrahedral", "bonds_to_the_centre": [{"donor": "F", "B3LYP-D4_lengths_Å": [1.947, 1.948, 1.948, 1.948], "ωB97M-V_bond_orders": [0.24, 0.24, 0.24, 0.24]}], "ωB97M-V_charges_e": {"Co": 1.45, "F, on average": -0.86}, "ωB97M-V_spin_on_the_centre": 2.78, "ωB97M-V_levels_eV": {"highest filled": -8.746, "lowest empty": 1.031}, "ωB97M-V_dipole_D": 0.02, "ωB97M-V_SMD_solvation_energy_kJ_per_mol": -879.1, "B3LYP-D4_zero_point_energy_kJ_per_mol": 13.3, "B3LYP-D4_symmetric_stretch_of_the_bonds_to_the_centre_cm⁻¹": 434, "symmetry_number": 12, "searched": {"relaxations by the learned potential": 880, "constitutions ranked by DFT": 16, "forms that DFT began to relax": 16}, "B3LYP-D4_harmonic_wavenumbers_cm⁻¹": "81 86 120 124 126 417 419 419 434", "B3LYP-D4_atoms_Å": "Co 0.000 0.000 0.000; F 0.040 1.647 -1.039; F -0.229 -1.521 -1.195; F 1.675 -0.197 0.975; F -1.488 0.064 1.255", "forms_compared_with_outer_waters": {"about": "Each is from its own search, and as DFT left it. Their free energies are by ωB97M-V and the learned potential's vibrations, and are unsure by about 10 kJ/mol. ", "forms": [{"form": "[CoF₄(H₂O)₂]²⁻", "spin": "quartet", "shape": "octahedral", "donors": {"F": 4, "H₂O": 2}, "free_energy_kJ_per_mol": 0}, {"form": "[CoF₄]²⁻", "spin": "quartet", "shape": "tetrahedral", "donors": {"F": 4}, "free_energy_kJ_per_mol": 18}]}, "its_clusters_with_outer_waters": [{"its_form_in_this_cluster": {"form": "[CoF₄(H₂O)₂]²⁻", "spin": "quartet", "shape": "octahedral", "donors": {"F": 4, "H₂O": 2}}, "hydrogen_bonds_given_to_the_outer_waters": 4, "hydrogen_bonds_taken_from_them": 10, "ωB97M-V_charge_on_them_e": -0.51, "B3LYP-D4_bonds_to_the_centre_Å": {"F": [2.055, 2.066, 2.076, 2.082], "H₂O": [2.158, 2.215]}, "ωB97M-V_chemical_potential_less_that_with_no_outer_waters_kJ_per_mol": -83.6}], "the_first_cluster's_B3LYP-D4_atoms_Å": "Co 0.000 0.000 0.000; F -0.721 1.659 -0.976; F -1.535 -1.174 -0.730; F 1.624 1.090 0.713; F -1.049 0.467 1.730; O 1.290 -0.562 -1.636; H 1.930 0.127 -1.898; H 0.971 -1.026 -2.449; O 0.745 -1.860 0.944; H 0.320 -2.132 1.797; H 0.547 -2.576 0.303; O -2.043 1.732 -3.265; H -1.588 1.705 -2.383; H -1.371 2.130 -3.861; O 0.947 3.347 -2.114; H 1.810 2.908 -1.956; H 0.306 2.750 -1.644; O -0.329 -3.459 -1.124; H -0.889 -2.647 -1.006; H 0.105 -3.301 -1.980; O 0.391 0.158 3.933; H -0.091 0.593 4.651; H -0.130 0.358 3.115; O -2.010 2.925 1.953; H -2.383 2.958 2.846; H -1.652 2.007 1.865; O -0.379 -2.470 3.370; H -0.045 -1.630 3.758; H -1.308 -2.247 3.133; O 3.012 1.653 -1.384; H 3.965 1.674 -1.215; H 2.571 1.481 -0.503; O -2.190 -1.013 -3.262; H -2.009 -1.084 -2.288; H -2.170 -0.037 -3.415; O 0.276 -2.010 -3.697; H -0.650 -1.644 -3.684; H 0.608 -1.866 -4.595; O 3.231 -0.727 1.766; H 2.598 -1.442 1.569; H 2.723 0.052 1.428; O 0.110 2.914 -4.660; H 0.483 3.132 -3.764; H -0.096 3.771 -5.062; O -2.783 -1.393 2.433; H -3.345 -1.022 3.130; H -2.201 -0.645 2.143"}], "run_times": ["a search by a learned potential (OrbMol-v2, with a cheap continuum), with single points by B3LYP-D4 in C-PCM water in PySCF, 5 runs (3 to 13 atoms): 18 to 156 s each on 8 vCPUs (AMD EPYC).", "relaxation of the likeliest forms by B3LYP-D4 in C-PCM water, in PySCF, 6 runs (10 to 13 atoms): 359 to 924 s each on 8 vCPUs (AMD EPYC, Intel Xeon).", "a search by a learned potential (OrbMol-v2, with a cheap continuum), with single points and forces by B3LYP-D4 in C-PCM water in PySCF, 2 runs (11 to 13 atoms): 169 to 217 s each on 8 vCPUs (AMD EPYC).", "a search by a learned potential (OrbMol-v2, with a cheap continuum and a closed-shell stand-in for the centre), with single points by B3LYP-D4 in C-PCM water in PySCF, 2 runs (8 to 10 atoms): 37 to 72 s each on 8 vCPUs (AMD EPYC, Intel Xeon).", "relaxation of the likeliest forms by B3LYP-D4 in C-PCM water, in PySCF, 5 runs (3 to 7 atoms): 17 to 422 s each on 4 vCPUs (AMD EPYC, Intel Xeon).", "a search by a learned potential (OrbMol-v2, with a cheap continuum and a closed-shell stand-in for the centre), with single points and forces by B3LYP-D4 in C-PCM water in PySCF, 2 runs (11 to 13 atoms): 145 to 157 s each on 8 vCPUs (AMD EPYC, Intel Xeon).", "vibrations by B3LYP-D4 in C-PCM water, in PySCF, 4 runs (3 to 10 atoms): 5 to 218 s each on 4 vCPUs (AMD EPYC).", "def2-TZVPD single points in PySCF, in four functionals in SMD water, and in ωB97M-V also in C-PCM and a vacuum, 10 runs (1 to 13 atoms): 8 to 389 s each on 4 vCPUs (AMD EPYC, Intel Xeon).", "vibrations by B3LYP-D4 in C-PCM water, in PySCF (13 atoms): 191 s on 16 vCPUs (AMD EPYC).", "a search for forms with more bound waters by a learned potential (OrbMol-v2, with a cheap continuum), with single points by B3LYP-D4 in C-PCM water in PySCF, 2 runs (11 to 13 atoms): 39 to 73 s each on 8 vCPUs (Intel Xeon).", "a search of outer waters by a learned potential (OrbMol-v2, with a cheap continuum), 9 runs (37 to 49 atoms): 409 to 935 s each on 32 vCPUs (AMD EPYC, Intel Xeon).", "relaxation with outer waters by B3LYP-D4 in C-PCM water, in PySCF, 15 runs (37 to 49 atoms): 219 to 2,441 s each on 16 vCPUs (AMD EPYC, Intel Xeon).", "a search of outer waters by a learned potential (OrbMol-v2, with a cheap continuum), with a closed-shell stand-in for the centre, 6 runs (41 to 49 atoms): 476 to 1,347 s each on 32 vCPUs (AMD EPYC, Intel Xeon).", "def2-TZVPD single points in PySCF, in three functionals in SMD water, 6 runs (41 to 49 atoms): 637 to 1,124 s each on 16 vCPUs (AMD EPYC).", "vibrations with outer waters by B3LYP-D4 in C-PCM water, in PySCF, 8 runs (37 to 49 atoms): 590 to 2,035 s each on 32 vCPUs (AMD EPYC, Intel Xeon).", "single point by B3LYP-D4 in C-PCM water, in PySCF (1 atoms): 10 s on 4 vCPUs (AMD EPYC).", "def2-TZVPD single points in PySCF, in three functionals in SMD water, 3 runs (37 atoms): 510 to 528 s each on 8 vCPUs (AMD EPYC).", "ωB97M-V/def2-QZVPPD single point in SMD water, in PySCF, 4 runs (1 to 10 atoms): 3 to 231 s each on 4 vCPUs (AMD EPYC, Intel Xeon)."]}